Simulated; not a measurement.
{"formula": "In", "space_group": "Fm-3m", "property": "optical response and colour of a metal", "method": {"name": "r²SCAN", "program": "dft", "known_error": "In our tests on 21 metals, its reflectance near 633 nm missed the measured one by 4 percentage points in the median, but by 19 to 28 in copper, TiN and AuAl₂, and in an earlier test by 38 in VN."}, "notes": ["The spectrum is that of independent particles, without local fields or spin–orbit coupling. The free electrons' damping isn't calculated, but taken as 0.1 eV. The transitions between bands are smeared by 0.1 eV, and their lifetimes, which would smooth peaks and dips, are left out.", "A reflectance is a flat surface's at normal incidence, and the colour is that of its mirror reflection in daylight. They and ε are means over polarisations. The film is free-standing and has that mean ε, and the sunlight is AM1.5G. The sphere is far smaller than the wavelength, and a value for a range is a mean over photon energy.", "The lowest plasmon is taken as the first energy at which ε₁ rises through zero with an ε₂ under 2, or under 5 if that zero is sharp. The strongest peak of energy loss can lie far higher. Over 8 eV ε₁ often grazes zero, so the plasmon can be many eV wide, and another zero could have counted. Its energy hasn't been tested against measurement."], "values": {"unscreened_plasma_energy_of_free_electrons_eV": 10.71, "lowest_plasmon_eV": 11.11, "interband_onset_eV": null, "reflectance_percent": {"450 nm": 90, "550 nm": 89, "633 nm": 90, "650 nm": 90}, "permittivity_at_633_nm": {"ε1": -41, "ε2": 16}, "interband_ε2": {"0.5 eV": 43, "0.75 eV": 24, "1 eV": 20, "1.25 eV": 24, "1.5 eV": 45, "2 eV": 14, "3 eV": 4.1, "5 eV": 0.86}, "plasmonic_quality_−ε1/ε2_at_633_nm": 2.6, "colour_CIELAB": {"L*": 96, "a*": 0, "b*": -1, "C*": 1}, "sunlight_absorbed_by_an_opaque_piece_percent": 10, "daylight_through_a_10_nm_film_percent": 14, "absorption_of_a_small_sphere_in_water_um2_per_um3": {"400 to 700 nm": 3.6, "700 to 1350 nm": 1.2}, "mean_interband_ε2_from_800_to_2500_nm": 28}, "measured": ["Measured on In (I4/mmm): plasma energy 10.9 eV (unrestricted Drude plus two-Lorentz fit)."], "structure": {"cell": {"a": 4.717}, "sites": [["In", "4a", 0, 0, 0]], "relaxed_in": "r²SCAN", "starting_structure": "a calculated one from the Alexandria database"}, "ground_state": {"method": "r²SCAN", "program": "dft", "energy_above_hull_meV_per_atom": 0, "magnetic_order": "none"}, "notes_on_the_results": {"notes": ["With the transitions between bands, the lowest plasmon lies at 11.11 eV, where the mean ε₁ rises through zero and ε₂, with the free electrons' part, is 0.06.", "Up to 8 eV, the mean ε₂ of the transitions between bands has a local peak of 46 at 1.5 eV. It is already over 1 at 0.3 eV, the lowest energy that is looked at, so no onset is given. But it falls under 1 higher up. Counting only energies below 5 eV, it stays there longest from 4.78 eV, and that stretch lasts up to 21 eV, as far as is looked. A clear window, in which it stays under 1 just above the plasmon, is looked for only where the plasmon lies under 5 eV.", "Between 0.5 and 5 eV, a small sphere of it in water absorbs with its most prominent peak at 1.44 eV, where its cross-section for each volume is 2.1 μm² per μm³ and ε is −40 + 42i. By 5 eV that cross-section has risen further, to 71. The sphere's plasmon needs ε₁ near −3.5 and a small ε₂.", "The remaining notes are on the crystal's structure and ground state.", "The crystal's relaxation began in space group C2/m with 2 atoms in the primitive cell, and ended within 0.03 Å of the higher symmetry of space group Fm-3m."]}, "run_times": {"this_property": ["r²SCAN single point with independent-particle optics (1 atom, 13×13×13 k-mesh, 9 empty bands): 16 s on 4 vCPUs (AMD EPYC)."]}}